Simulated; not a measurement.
{"formula": "Sr3TeO4Br2", "space_group": "Amm2", "property": "orbital make-up of the electronic states", "method": {"name": "r²SCAN, with Löwdin's projections of the states", "program": "our DFT code", "known_error": "In our tests on 61 crystals, our DFT code and VASP agreed within 0.05 eV on a centre and 1 point on a share nine times in ten, but another choice of orbitals often changes a share by 10 to 60% of itself, and typically moves a centre by 0.1 eV, or by 0.3 for an early metal's d and 0.7 for a metal's p."}, "notes": ["Our DFT code projects the states on free atoms' orbitals, made orthogonal by Löwdin's method, and our own script averages over energy, so counts and shares are approximate.", "A shell's centre is the mean energy of the middle 80% of its filled states, over all its element's atoms, and its marks are the means around their 10% and 90% points. Its count includes its share of the bonds, so a formally empty shell has one too.", "What a shell has below the lowest energy that is counted, as in the 2s bands of N, O and F, is left out, so its count can be short.", "Energies are from the valence-band top, and states are counted down to −12 eV, or −17 for Te 5s. A shell may have gaps between its marks, so its centre is a mean and needn't be a level. Weight in a distant band can pull a mark far out, and the centre too.", "The shares of the highest filled and the lowest empty state are means over any states that are degenerate with them. Those within 0.3 eV can differ, since a flatter band nearby can outweigh that state.", "The rest of the states lies in shells that aren't named, such as most elements' outer s, or in no orbital, as between the atoms. At the lowest empty state it is so large that the named shells are a poor description. Most metals' empty p shells aren't projected on, so their neighbours' counts and shares take in part of that weight.", "The empty d shell of Sr is projected on for the shares, and not for the counts.", "The d shell of Sr is wide enough to take in part of the neighbours' states, so its weight in the filled states can be too high.", "These states are calculated without spin–orbit coupling, which would split Br 4p and Te 5p.", "The remaining notes are on the crystal's structure and ground state.", "The gap in r²SCAN is typically 20 to 30% too narrow, by our tests."], "structure": {"cell": {"a": 5.696, "b": 5.703, "c": 13.208}, "sites": [["Sr", "2a", 0, 0, 0], ["Sr", "2a", 0, 0, 0.3115], ["Sr", "2b", 0.5, 0, 0.5053], ["Te", "2b", 0.5, 0, 0.8435], ["Br", "2a", 0, 0, 0.6332], ["Br", "2b", 0.5, 0, 0.1448], ["O", "8f", 0.2714, 0.2292, 0.8991]], "relaxed_in": "r²SCAN", "starting_structure": "a calculated one, made by putting other elements into a structure from the Materials Project or the Crystallography Open Database and relaxing it with the learned potential PET-OMat"}, "values": {"filled_shells": {"Te 5s": {"electrons_per_atom": 1.4, "centre_eV": -8.1, "lower_mark_eV": -10.4, "upper_mark_eV": -0.4}, "Te 5p": {"electrons_per_atom": 2.0, "centre_eV": -3.8, "lower_mark_eV": -4.5, "upper_mark_eV": -0.5}, "Br 4p": {"electrons_per_atom": 5.7, "centre_eV": -2.1, "lower_mark_eV": -2.9, "upper_mark_eV": -1.4}, "O 2p": {"electrons_per_atom": 5.2, "centre_eV": -1.86, "lower_mark_eV": -4.4, "upper_mark_eV": -0.4}}, "shares_within_0.3_eV_of_the_valence_band_top_percent": {"O 2p": 73, "Te 5p": 10, "Te 5s": 6, "Br 4p": 5, "Sr 4d": 4, "the rest": 3}, "shares_within_0.3_eV_of_the_conduction_band_bottom_percent": {"Sr 4d": 31, "Te 5p": 21, "O 2p": 10, "Te 5s": 5, "Br 4p": 2, "the rest": 32}, "shares_of_the_highest_filled_state_percent": {"O 2p": 64, "Te 5p": 16, "Te 5s": 10, "Br 4p": 5, "Sr 4d": 1, "the rest": 4}, "shares_of_the_lowest_empty_state_percent": {"Sr 4d": 27, "Te 5p": 17, "O 2p": 6, "Te 5s": 1, "Br 4p": 1, "the rest": 48}}, "ground_state": {"method": "r²SCAN", "program": "our DFT code", "energy_above_hull_meV_per_atom": 0, "magnetic_order": "none"}, "run_times": {"this_property": ["Our DFT code, r²SCAN single point with density of states, 2 runs (10 atoms, 5×5×5 k-mesh, 1,210-point k-mesh for the density of states): 17 to 54 s each on 16 vCPUs.", "Of these, the runs added for the analysis of the shells (methods run: r²SCAN) used 14 vCPU-minutes.", "Of these, the runs added for the analysis of the band edges (methods run: r²SCAN) used 4.5 vCPU-minutes.", "A calculation may also rest on runs that weren't added for it."]}}